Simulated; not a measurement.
{"formula": "Mg5Ni3O8", "space_group": "R-3m", "property": "lattice thermal conductivity", "of": {"temperature_K": 300}, "method": {"name": "the phonons' Boltzmann equation with three-phonon, four-phonon and isotope scattering but none by spins, and wave-like tunnelling between branches, on forces from r²SCAN+U", "program": "The DFT code, phono3py 4.13 and FourPhonon 1.3, with our own scripts for the force constants", "known_error": "In our test of r²SCAN near 300 K on 44 crystals that are bonded in three dimensions, it lay typically 13% above single crystals' measured values and 50% above polycrystals', and one in ten was off by a factor of 2. None of those was a metal or a magnet, or held hydrogen."}, "notes": ["The crystal is taken as perfectly ordered, and any mixing of its elements on one kind of site, as in a solid solution, would usually lower the conductivity, and greatly if their masses differ widely.", "The conductivity is a mean over directions, for the perfect lattice as it is at 0 K, whether or not that survives to this temperature.", "The force constants were fitted to the forces in 44 randomly displaced supercells, with Born charges found by perturbation theory with PBEsol+U, on the crystal as relaxed in that, with a U of 6.2 eV on Ni.", "The forces are those of the antiferromagnetic state that was calculated, at 0 K. Heat that the spins carry is left out, and so is their scattering of phonons. That scattering would lower the lattice's part, above all where the spins are disordered. In our test at 300 K, MnF₂, MnO and MnTe, and NiO and Fe₂O₃ with a U, came out at 0.7 to 1.4 times their measured conductivities, but Cr₂O₃ at 3.4 times.", "The strongest bonds set the cubic forces' share, which says little of a loosely held atom.", "The carriers' medians are weighted by the heat that each mode carries, and that of the free path needn't be the product of the other two. These medians follow whichever modes still carry the heat, so more scattering can raise them.", "Branches are counted from the lowest at each wavevector.", "The phonons' mesh has 441 wavevectors, and a listed mode's share of the heat is that of all its equivalent wavevectors together. The modes nearest Γ also stand for the longer waves that the mesh misses, so their shares, and those of the lowest frequencies, depend on the mesh.", "Tunnelling between branches is in the conductivity, and is left out of the shares of the heat and of the medians.", "The grains' walls are taken to scatter every phonon. The values by axis within one grain have the bulk crystal's tunnelling.", "This cell is nearly made up of copies of a smaller one, whose branches it folds together, so tunnelling's share isn't settled. In our test, on structures that a learned potential relaxed and with its forces, practically pure MgO, Si and AlN in cells of 16 to 64 atoms got 11 to 25% less conductivity than in their own cells, and up to 22% of it counted as tunnelling, against under 1%.", "The heat capacity and the diffusivity too are the vibrations' alone.", "Wavevectors q are in the reciprocal axes of the conventional cell.", "The remaining notes are on the crystal's structure and ground state.", "In our tests on oxides of divalent Mn or Ni, the gap in r²SCAN with a U was mostly too narrow, by up to 1.8 eV.", "r²SCAN+U can choose the wrong magnetic order, or give one to a crystal that really has none."], "values": {"conductivity_W_per_m_K": 23, "conductivity_by_axis_W_per_m_K": {"a": 24, "b": 24, "c": 23}, "isotopically_pure_conductivity_W_per_m_K": 24, "conductivity_in_100_nm_grains_W_per_m_K": 13, "conductivity_by_axis_within_one_100_nm_grain_W_per_m_K": {"a": 14, "b": 14, "c": 11}, "frequency_below_which_heat_is_carried_in_100_nm_grains_cm-1": {"50%": 156, "90%": 388}, "percent_of_heat_by_the_lowest_three_branches_in_100_nm_grains": 59, "lattice_thermal_diffusivity_mm2_per_s": 6.8, "isochoric_heat_capacity_MJ_per_m3_K": 3.42, "heat_carriers": {"median_free_path_nm": 82, "median_speed_km_per_s": 4.8, "median_lifetime_ps": 17, "percent_of_heat_capacity_that_carries_half_the_heat": 0.67}, "frequency_below_which_heat_is_carried_cm-1": {"50%": 100, "90%": 321}, "percent_of_heat_by_frequency_cm-1": {"0 to 50": 5, "50 to 100": 44, "100 to 150": 21, "150 to 200": 8, "200 to 250": 3, "250 to 300": 6, "300 to 350": 5, "350 to 400": 3, "over 400": 5}, "percent_of_heat_by_branch": {"1": 19, "2": 36, "3": 21, "4": 1, "5": 1, "6": 0, "7 to 48": 21}, "modes_that_carry_the_most_heat": [{"branch": 2, "at": "q = (0, 1/7, 1/3)", "equivalent_wavevectors": 6, "frequency_cm-1": 62, "speed_km_per_s": 5.0, "lifetime_ps": 120, "percent_of_heat": 8.0}, {"branch": 1, "at": "q = (0, 1/7, 1/3)", "equivalent_wavevectors": 6, "frequency_cm-1": 62, "speed_km_per_s": 4.9, "lifetime_ps": 120, "percent_of_heat": 7.4}, {"branch": 3, "at": "q = (1/7, 0, 0)", "equivalent_wavevectors": 6, "frequency_cm-1": 78, "speed_km_per_s": 8.2, "lifetime_ps": 25, "percent_of_heat": 5.5}, {"branch": 3, "at": "q = (0, 0, 1/3)", "equivalent_wavevectors": 2, "frequency_cm-1": 65, "speed_km_per_s": 8.4, "lifetime_ps": 71, "percent_of_heat": 4.7}, {"branch": 2, "at": "q = (1/7, 1/7, 0)", "equivalent_wavevectors": 6, "frequency_cm-1": 83, "speed_km_per_s": 5.0, "lifetime_ps": 72, "percent_of_heat": 4.2}, {"branch": 2, "at": "q = (1/7, 0, 0)", "equivalent_wavevectors": 6, "frequency_cm-1": 47, "speed_km_per_s": 5.0, "lifetime_ps": 36, "percent_of_heat": 3.0}, {"branch": 3, "at": "q = (1/7, 0, 1/3)", "equivalent_wavevectors": 6, "frequency_cm-1": 101, "speed_km_per_s": 8.0, "lifetime_ps": 18, "percent_of_heat": 2.9}, {"branch": 2, "at": "q = (1/7, 0, 1/3)", "equivalent_wavevectors": 6, "frequency_cm-1": 61, "speed_km_per_s": 5.0, "lifetime_ps": 35, "percent_of_heat": 2.3}], "heat_capacity_weighted_anharmonic_linewidth_percent_of_frequency": 0.99, "cubic_forces_at_classical_thermal_displacements_percent_of_harmonic": 14, "four_phonon_percent_of_heat_carrying_phonons_scattering": 5, "tunnelling_percent_of_conductivity": null}, "structure": {"cell": {"a": 5.943, "c": 14.478}, "sites": [["Mg", "3a", 0, 0, 0], ["Mg", "3b", 0, 0, 0.5], ["Mg", "9d", 0.5, 0, 0.5], ["Ni", "9e", 0.5, 0, 0], ["O", "6c", 0, 0, 0.2492], ["O", "18h", 0.1658, 0.8342, 0.0842]], "relaxed_in": "r²SCAN+U (U = 2.4 eV on Ni)", "starting_structure": "a calculated one from the Alexandria database"}, "ground_state": {"method": "r²SCAN+U", "program": "dft", "energy_above_hull_meV_per_atom": 8, "magnetic_order": "antiferromagnetic"}, "notes_on_the_results": {"notes": ["The conductivity would be 5% higher without four-phonon scattering, and unchanged in the relaxation-time approximation.", "Our own correction for the longest sound waves, which phono3py's mesh samples poorly, gives 14% of the conductivity.", "Tunnelling isn't calculated again for the mean values without four-phonon scattering, with one isotope of each element and in grains, but is held at 0.95 W/(m K).", "By the fitted force constants, the lowest optical mode at Γ is 196 cm⁻¹, moving the atoms mostly perpendicular to c, with 96% of its kinetic energy on Ni; and the lowest mode of the waves that double the cell, at q = (0, 0, 3/2), is 144 cm⁻¹, moving the atoms mostly perpendicular to c, with 80% of its kinetic energy on Ni and 14% on O.", "A separate calculation of its harmonic spectrum, by frozen waves, found no imaginary mode at its own wavevectors."]}, "run_times": {"this_property": ["Drawing of randomly displaced supercells: 4 s on 4 vCPUs (AMD EPYC).", "r²SCAN+U single point, 48 runs (spin-polarised): from 13 s (96 atoms, 2 k-points) to 1.9 min (160 atoms, 6 k-points) on 16 vCPUs (AMD EPYC), summing to 42 min.", "PBEsol+U single point (32 atoms, 32 k-points, spin-polarised): 13 s on 4 vCPUs (AMD EPYC).", "PBEsol+U single point (32 atoms, 196 k-points, spin-polarised): 12 s on 16 vCPUs (AMD EPYC).", "PBEsol+U relaxation (32 atoms, 32 k-points, spin-polarised, 5 steps): 11 s on 16 vCPUs (AMD EPYC).", "PBEsol+U single point with band energies, 3 runs (32 atoms, 196 k-points, spin-polarised): from 17 s (bands at 28 k-points) to 19 s (bands at 11 k-points) on 16 vCPUs (AMD EPYC), summing to 54 s.", "PBEsol+U DFPT permittivity and Born charges with their ground state (32 atoms, 32 k-points, 144-point k-mesh for the field's response in a reduced basis, spin-polarised): 8.3 min on 16 vCPUs (AMD EPYC).", "phono3py and FourPhonon, phonon Boltzmann transport with three-phonon scattering and randomly sampled four-phonon processes, after a fit of force constants to given forces (16 atoms, 441 three-phonon q-points): 2.9 min on 16 vCPUs (AMD EPYC).", "Together these used 15 vCPU-hours."]}}